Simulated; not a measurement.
{"formula": "Sr3Mg4Pd4", "space_group": "Immm", "property": "electric field gradients and quadrupole couplings", "method": {"name": "r²SCAN", "program": "our DFT code", "known_error": "In our tests on 74 crystals, 83 quadrupole couplings of various elements lay typically 10% from the measured ones, and within 25% four times in five, though small ones can be far off."}, "notes": ["The gradients are for atoms at rest. Vzz is the tensor's principal value of largest size. A coupling is the size of eQVzz/h, for the isotope's tabulated quadrupole moment Q (Stone, IAEA, INDC(NDS)-0833, 2021). A site's number counts its element's sites in the structure's order."], "caution": "Some of these results are doubtful; see the notes after them.", "structure": {"cell": {"a": 4.403, "b": 7.921, "c": 14.859}, "sites": [["Sr", "2a", 0, 0, 0], ["Sr", "4j", 0.5, 0, 0.3812], ["Mg", "8l", 0, 0.3069, 0.3248], ["Pd", "4h", 0, 0.1798, 0.5], ["Pd", "4i", 0, 0, 0.2222]], "relaxed_in": "r²SCAN", "starting_structure": "a calculated one from the Alexandria database"}, "values": {"sites": {"Sr1": {"Vzz_1e21_V_per_m2": null}, "Sr2": {"Vzz_1e21_V_per_m2": -5.82, "asymmetry": 0.52, "isotope": "87Sr", "quadrupole_coupling_size_MHz": 42.9, "highest_NQR_line_MHz": 6.99}, "Mg": {"Vzz_1e21_V_per_m2": -0.29, "asymmetry": 0.23, "Vzz_axis": "at 53° to its shortest bond (to Pd)", "isotope": "25Mg", "quadrupole_coupling_size_MHz": 1.42, "highest_NQR_line_MHz": 0.421}, "Pd1": {"Vzz_1e21_V_per_m2": 6.37, "asymmetry": 0.99, "isotope": "105Pd", "quadrupole_coupling_size_MHz": 102, "highest_NQR_line_MHz": 26.9}, "Pd2": {"Vzz_1e21_V_per_m2": 4.5, "asymmetry": 0.94, "isotope": "105Pd", "quadrupole_coupling_size_MHz": 71.7, "highest_NQR_line_MHz": 19.2}}}, "ground_state": {"method": "r²SCAN", "program": "our DFT code", "energy_above_hull_meV_per_atom": 38, "magnetic_order": "none"}, "notes_on_the_results": {"notes": ["In 10²¹ V/m², Vzz comes out as +0.17 (asymmetry 0.15) at Sr1. That isn't given as a value, since it changes much with the k-points.", "The gradient at Pd1 and Pd2 is what is left of large parts that cancel. In our repeats of gradients over 0.3 × 10²¹ V/m² that passed our other checks, our DFT code's and VASP's sizes differed by over a quarter at 3 of 36 sites of Pd and 12 of 55 of Pt.", "At Sr2, Pd1 and Pd2, a coarser mesh of k-points may change the gradient by up to a quarter, or by 0.04 × 10²¹ V/m² where it is small.", "Where the asymmetry is near 1, Vzz's sign and axis say little."]}, "run_times": {"this_property": ["Our DFT code, r²SCAN single point with electric field gradients, 2 runs (11 atoms): 12 s (384 k-points) and 24 s (960 k-points) on 16 vCPUs (AMD EPYC)."]}}